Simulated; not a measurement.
{"formula": "W2MoTe2Se4", "space_group": "P3m1", "property": "refractive index and optical absorption", "method": {"name": "r²SCAN with spin–orbit coupling, by independent particles, with the shift that would give HSE06's gap without the coupling, and without excitons, local fields or phonons", "program": "dft", "known_error": "In our tests it missed 15 measured gaps of compounds of Tl, Pb or Bi by 0.4 eV on average, mostly too low, and eight refractive indices were 4% too high."}, "notes": ["Each transition is smeared by 0.1 eV, which limits how well an onset is placed.", "Local fields would lower the index and the absorption most for light polarised perpendicular to its layers. In our tests on four layered semiconductors, that index less the one within the layers was 0.2 to 0.6 too high, so a large birefringence may be half the real one, and a small one many times too small or of the wrong sign.", "The remaining notes are on the crystal's structure and ground state.", "The ground state's two gaps alone don't show whether spin–orbit coupling has inverted the bands.", "Without spin–orbit coupling, a narrow gap in r²SCAN+rVV10 of a compound of Sb, Te, Hg or Tl can be too wide as well as too narrow.", "With spin–orbit coupling a gap in r²SCAN+rVV10 is usually too narrow, unless the bands are inverted, so it needn't be nearer the real one than the gap without."], "caution": "Some of these results are doubtful; see the notes after them.", "values": {"refractive_index_at_long_wavelengths": 3.64, "electronic_permittivity": 13.2, "refractive_index_at_589_nm": 4.18, "refractive_index_at_589_nm_by_polarisation": {"across c": 4.54, "along c": 3.42}, "birefringence_at_long_wavelengths": 0.814, "birefringence_at_589_nm": 1.118, "abbe_number": null, "onset_of_direct_absorption_at_1_per_μm_eV": 1.28, "onset_above_band_gap_eV": 0.7, "onset_of_direct_absorption_at_10_per_μm_eV": 1.77, "direct_absorption_at_589_nm_per_μm": 19, "efficiency_of_an_ideal_solar_cell_0.5_μm_thick_by_direct_absorption_percent": 10.6}, "structure": {"cell": {"a": 3.376, "c": 20.884}, "sites": [["W", "1a", 0, 0, 0], ["W", "1a", 0, 0, 0.3604], ["Mo", "1b", "1/3", "2/3", 0.6714], ["Te", "1b", "1/3", "2/3", 0.0893], ["Te", "1b", "1/3", "2/3", 0.9106], ["Se", "1a", 0, 0, 0.5932], ["Se", "1a", 0, 0, 0.7497], ["Se", "1b", "1/3", "2/3", 0.2819], ["Se", "1b", "1/3", "2/3", 0.4389]], "relaxed_in": "r²SCAN+rVV10", "starting_structure": "a calculated one from the Alexandria database"}, "ground_state": {"method": "r²SCAN+rVV10", "program": "dft", "energy_above_hull_meV_per_atom": 66, "magnetic_order": "none"}, "notes_on_the_results": {"notes": ["Every transition is moved up by 0.28 eV, which without the coupling would make the least direct gap 0.81 eV, as in HSE06. The coupling narrows r²SCAN's least direct gap by 0.23 eV, to 0.30 eV, which the shift makes 0.58 eV. It narrows r²SCAN's band gap by 0.23 eV, and the same change turns the 0.81 eV in HSE06 into 0.58 eV.", "Direct absorption that is under 1 per μm, but can still matter in a thick piece, begins at the least direct gap of 0.58 eV.", "Some polarisation reaches 1 per μm at 1.26 eV, and at 1.59 eV all of them do, a spread of 0.32 eV. By axis, it is first reached at 1.26 eV across c and 1.59 eV along c.", "Up to 8 eV, the mean ε₂, smoothed by 0.1 eV, has peaks of 15 at 2.8 eV and 15 at 4.9 eV.", "Light of 589 nm lies above the direct gap, so the index there is the real part of a complex one, which we haven't tested and which can change fast with the wavelength. The mean index rises by 0.1926 from 656 to 486 nm, for an Abbe number of 16.5, which doesn't count, since the crystal absorbs at or near those wavelengths.", "Sunlight (AM1.5G) offers 63.3 mA/cm² above the band gap of 0.58 eV, of which a film 500 nm thick on a mirror, with no reflection at its front, absorbs 38.4. With only the radiative loss of a perfect absorber with that gap, a film's efficiency would be 10.6%.", "Without the coupling, by the same functional and shift, absorption would reach 1 per μm at 1.48 eV, which is 0.67 eV above its band gap of 0.81 eV; the spread between polarisations would be 0.41 eV; at 589 nm the absorption would be 17 per μm and the index 4.29; a film's efficiency would be 14.8%.", "The onsets share the error of HSE06's gap. In our tests on 27 semiconductors to which it gave under 1 eV, HSE06 missed the measured gap by 0.2 eV on average.", "The remaining notes are on the crystal's structure and ground state.", "Another structure of this formula, one from the Materials Project in space group P-6m2, lies 26 meV per atom below the crystal."]}, "run_times": {"this_property": ["r²SCAN single point, 2 runs (9 atoms): 10 s (98 k-points) and 12 s (242 k-points) on 4 vCPUs (Intel Xeon).", "r²SCAN single point with band energies, 2 runs (9 atoms, 144 k-points): 24 s (bands at 20 k-points) and 30 s (bands at 102 k-points) on 4 vCPUs (Intel Xeon).", "HSE06 single point with band energies (9 atoms, 144 k-points, bands at 7 k-points): 2.1 min on 16 vCPUs (Intel Xeon).", "HSE06 single point (9 atoms, 144 k-points): 48 s on 16 vCPUs (Intel Xeon).", "r²SCAN+SOC single point with band energies (9 atoms, 144 k-points, with a search for the band edges over many further k-points): 18 s on 16 vCPUs (AMD EPYC).", "r²SCAN+SOC single point with independent-particle optics (9 atoms, 225 k-points, 6,075-point k-mesh for the optics, 246 bands): 7.5 min on 16 vCPUs (AMD EPYC).", "r²SCAN single point with independent-particle optics (9 atoms, 225 k-points, 6,075-point k-mesh for the optics, 123 bands): 1.9 min on 16 vCPUs (Intel Xeon).", "r²SCAN single point with independent-particle optics (9 atoms, 225 k-points, 123 bands, k·p interpolation between the k-points): 72 s on 4 vCPUs (Intel Xeon).", "Together these used 3.5 vCPU-hours."]}}